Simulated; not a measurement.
{"formula": "NbAl3", "space_group": "I4/mmm", "property": "relaxed structure and ground state", "method": {"name": "r²SCAN0", "program": "dft", "in_general": "The crystal is relaxed with density functional theory in a plane-wave PAW code, using r²SCAN0, a hybrid of r²SCAN with a quarter of exact exchange, with spin. DFT starts from a learned potential's guess (PET-MAD or PET-OMat) where that lies near the starting structure, and from the starting structure too where the guess goes far. A few collinear magnetic orders are tried wherever a moment survives, and the relaxation keeps the starting symmetry unless such an order lowers it. All this is at 0 K, for perfectly ordered crystals, without zero-point energy, spin–orbit coupling, a Hubbard U or long-range dispersion forces. Here r²SCAN relaxes each crystal first and searches its magnetic orders. r²SCAN0 then relaxes it again on a coarser k-mesh, and its energy is corrected to the usual mesh by the change that r²SCAN shows between the two. In HSE06, where we tested it, that leaves an error of about 2 meV per atom in an insulator, and up to 20 in a metal. Where both functionals give a crystal no moments and a gap of over 0.15 eV, and r²SCAN shows that the coarser mesh displaces its structure, that is corrected in the same way."}, "notes": ["r²SCAN0 began from r²SCAN's result, and ran on a coarser k-mesh. Its energy is corrected to the usual mesh by the change that r²SCAN shows between the two, which in a metal leaves it uncertain by 5 to 20 meV per atom."], "values": {"volume_Å3_per_atom": 15.56, "density_g_per_cm3": 4.64, "formation_energy_eV_per_atom": -0.599, "magnetic_order": "none"}, "structure": {"cell": {"a": 3.816, "c": 8.55}, "sites": [["Nb", "2a", 0, 0, 0], ["Al", "2b", 0, 0, 0.5], ["Al", "4d", 0, 0.5, 0.25]], "relaxed_in": "r²SCAN0", "starting_structure": "a calculated one from the Materials Project", "before_relaxation": {"space_group": "I4/mmm", "cell": {"a": 3.834, "c": 8.585}, "sites": [["Nb", "2a", 0, 0, 0], ["Al", "2b", 0, 0, 0.5], ["Al", "4d", 0, 0.5, 0.25]]}}, "notes_on_the_results": {"notes": ["Relaxed NbAl₃: space group I4/mmm, 4 atoms in the primitive cell, 15.56 Å³ per atom, 4.64 g/cm³", "Neighbours: Nb has 12 Al (4 at 2.70 and 8 at 2.87 Å) [cuboctahedron]. Al1 has 4 Nb at 2.70 Å and 8 Al at 2.87 Å [cuboctahedron]. Al2 has 8 Al (4 at 2.70 and 4 at 2.87 Å) and 4 Nb at 2.87 Å [cuboctahedron]. The shortest Nb–Nb distance is 3.82 Å.", "Formation energy: −0.599 eV per atom, from bcc Nb (space group Im-3m) and fcc Al (space group Fm-3m).", "Magnetism: no moments. No lower state with moments came from a search in r²SCAN, or from a start with high spins in r²SCAN0.", "r²SCAN had relaxed the crystal to 15.76 Å³ per atom.", "Band gap (r²SCAN0): not settled. The run ends with no gap, but an unscreened hybrid keeps a slight overlap of bands that its start had, so a gap of a few tenths of an eV isn't ruled out."]}, "run_times": {"this_calculation": ["r²SCAN single point, 5 runs (4 atoms): from 4 s (147 k-points, spin-polarised) to 7 s (3,888 k-points) on 4 vCPUs, summing to 28 s.", "r²SCAN relaxation (4 atoms, 600 k-points, 4 steps): 10 s on 4 vCPUs (AMD EPYC 7R43).", "r²SCAN relaxation (4 atoms, 3,456 k-points, 5 steps): 5 s on 16 vCPUs (AMD EPYC).", "r²SCAN0 single point, 3 runs (4 atoms, 432 k-points): from 37 s to 1.7 min (both of those: spin-polarised) on 16 vCPUs (AMD EPYC), summing to 3.4 min.", "r²SCAN0 relaxation (4 atoms, 432 k-points, 5 steps): 80 s on 16 vCPUs (AMD EPYC).", "Together these used 79 vCPU-minutes."]}}